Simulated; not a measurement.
{"material": "Re on BP(110)", "family": "semiconductors under one contact", "design": {"semiconductor": "BP", "face": "(110)", "contact": "Re"}, "name": "Re on BP(110)", "semiconductor": "BP", "semiconductor_face": "(110)", "contact": "Re", "contact_structure": "hcp", "contact_space_group": "P6_3/mmc", "spin": "none, so any magnetic order is left out", "terminating_element": null, "segregated_element": null, "method": "Periodic cells of alternating semiconductor and contact, each with two interfaces and its own orientation of the contact, which takes the strain. The learned potential PET-MAD chose each cell's endings and arrangement. Our DFT code then relaxed all but the semiconductor's middle in r²SCAN (PAW, 480 eV). A barrier joins r²SCAN's Fermi level to the bulk's HSE06 band edges through the electrostatic potential in that middle, with spin–orbit coupling in the valence edge. It and the interface energy are means of the cell's two interfaces. The interface energy is against the bulk semiconductor and the strained contact, whose strain energy is the learned potential's, at the chemical potentials given, which are in the middle of any range that is left free, and against the pure element for any added atoms. That with no reservoir has each cell at the potentials that favour it least, of those that the two crystals allow. A relaxation has settled once its forces are under 0.12 eV/Å and the next step promises under 0.03 eV, or once they are under 0.35 eV/Å and two steps have gained under 0.03 eV.", "check_against_measurements": {"summary": "The calculated electron barriers were compared with 84 published values, for cleanly laid metals and a few silicides on 16 semiconductors, and their difference between two semiconductors under one contact was 0.42 eV off (root mean square), or 0.38 eV without two partly finished cases. Diamond, SiC, GaN and ZnO were then set aside, as their barriers had been 0.6 to 1.2 eV off in separate checks of changing the contact, and on the other eleven it was 0.30 eV off, against 0.58 eV for predicting none, with barriers that were 0.16 eV too low on average, and nearly 0.4 eV on ZnS, ZnTe and CdTe. The difference between two contacts on one III–V crystal was worse than predicting none, and so was that between two nitrides or other such compounds on Si or Ge. On Ge, counting a later comparison, six of the seven contacts that were calculated under 0.35 eV measure 0.49 to 0.60. The ordered alloys, InAs, GaSb, AlSb, AlP, BP, BAs, BeTe, CdSe, the polar faces of CdS, compound contacts on any of these but Si and Ge, hole barriers, interface energies and the effect of changing the face are unchecked.", "properties": {"electron barrier": {"bar": "missed, with an error in a change of 0.42 eV, against a bar of 0.40 and 1.50 for predicting no change, once two partly finished cases are counted", "least_change_taken_as_resolved": "0.45 eV"}}, "failed": {"a barrier's change between two contacts on one III–V crystal": "an error in a change of 0.22 eV, against a bar of 0.40 and 0.17 for predicting no change", "a barrier's change between two nitrides or other such compounds on Si or Ge": "an error in a change of 0.36 eV, against a bar of 0.40 and 0.26 for predicting no change"}}, "notes": ["every interface is clean and at 0 K; the search lets the outer 3 to 4 Å of each crystal mix, which for a reactive metal can take up most or all of the contact, as that may be only 11 Å thick", "the search is short and can miss the lowest arrangement, and the barriers have no image lowering or band bending", "the k-mesh is shifted to leave out the zone's centre, so states at a band's very edge aren't sampled; a negative barrier means that the Fermi level lies in the band, and its size is rough", "VASP supplied the band edges' small steps from the k-mesh to the true extrema, and the spin–orbit shift"], "electron_barrier_eV": 1.17, "hole_barrier_eV": 0.77, "hse06_band_gap_eV": 1.95, "interface_energy_J_per_m2": 1.86, "interface_energy_with_no_reservoir_J_per_m2": 1.86, "values_are": "means over the cells", "cells_without_a_result": 0, "barrier_standard_error_eV": 0.1, "barrier_standard_error_is": "from the 0.14 eV by which such a contact's cells usually scatter", "chemical_potentials_against_the_elements_eV": {"B": -0.48, "P": -0.48, "Re": 0.0}, "cells": [{"contact_face": "(10-11)", "contact_strains_percent": [6.9, -2.7], "area_angstrom2": 29.0, "formula": "B28P28Re28", "electron_barrier_eV": 1.13, "hole_barrier_eV": 0.82, "interface_energy_J_per_m2": 1.48, "k_mesh": [6, 6, 1], "largest_force_eV_per_angstrom": 0.118, "relaxation_settled": true, "thickest_mixed_layer_angstrom": 0.0, "contact_atoms": 28, "contact_atoms_over_3.6_angstrom_from_the_semiconductors": 16, "structure_from_the_learned_potential": {"lattice_angstrom": [[3.205, 4.532, 0.0], [-3.205, 4.532, 0.0], [-2.502, -0.676, 36.683]], "species": ["Re", "Re", "Re", "Re", "Re", "Re", "Re", "Re", "B", "P", "B", "P", "P", "B", "P", "B", "P", "B", "B", "P", "B", "P", "P", "B", "B", "P", "B", "P", "B", "P", "B", "P", "B", "P", "B", "P", "B", "P", "B", "P", "B", "P", "B", "P", "B", "P", "B", "P", "B", "P", "B", "P", "B", "P", "B", "P", "B", "P", "B", "P", "P", "B", "P", "B", "Re", "Re", "Re", "Re", "Re", "Re", "Re", "Re", "Re", "Re", "Re", "Re", "Re", "Re", "Re", "Re", "Re", "Re", "Re", "Re"], "cartesian_positions_angstrom": [[-2.723, 4.96, -15.977], [-1.121, 7.209, -15.952], [-0.047, 4.429, -15.653], [1.525, 6.699, -15.648], [1.948, 4.556, -13.856], [0.323, 2.245, -13.824], [-1.817, 4.052, -13.629], [-0.176, 6.337, -13.546], [1.793, 6.38, -12.485], [0.13, 4.153, -12.368], [-1.84, 6.046, -12.195], [-0.164, 8.146, -11.997], [1.659, 5.761, -10.467], [0.063, 4.594, -10.448], [-1.639, 5.579, -10.371], [3.151, 4.498, -10.275], [0.032, 3.423, -8.862], [-1.579, 2.315, -8.839], [1.588, 2.253, -8.814], [-0.022, 7.896, -8.756], [0.016, 4.546, -7.24], [1.616, 5.682, -7.232], [-1.61, 5.649, -7.215], [3.196, 4.521, -7.187], [1.602, 2.261, -5.612], [-0.003, 7.927, -5.596], [-1.598, 2.273, -5.615], [0.008, 3.407, -5.624], [0.0, 0.0, -4.006], [-1.602, 5.665, -4.006], [0.0, 4.532, -4.006], [1.602, 5.665, -4.006], [1.602, 2.266, -2.403], [0.0, 7.931, -2.403], [1.602, 6.798, -2.403], [0.0, 3.399, -2.403], [3.205, 4.532, -0.801], [-1.602, 5.665, -0.801], [0.0, 4.532, -0.801], [1.602, 5.665, -0.801], [1.602, 2.266, 0.801], [0.0, 7.931, 0.801], [-1.602, 2.266, 0.801], [0.0, 3.399, 0.801], [0.0, 0.0, 2.403], [-1.602, 5.665, 2.403], [0.0, 4.532, 2.403], [1.602, 5.665, 2.403], [1.602, 2.266, 4.006], [0.0, 7.931, 4.006], [1.602, 6.798, 4.006], [0.0, 3.399, 4.006], [0.004, 0.02, 5.592], [-1.596, 5.666, 5.568], [-0.009, 4.525, 5.646], [1.592, 5.652, 5.631], [1.618, 2.292, 7.102], [-0.006, 7.946, 7.171], [1.583, 6.782, 7.223], [-0.001, 3.368, 7.297], [-1.576, 5.673, 8.645], [-2.878, 4.311, 8.863], [1.518, 6.159, 9.12], [0.026, 3.776, 9.344], [1.896, 4.05, 10.388], [0.284, 1.798, 10.421], [-0.29, 5.725, 10.593], [-1.872, 3.498, 10.652], [1.725, 5.86, 12.397], [0.127, 3.643, 12.438], [-0.399, 7.611, 12.734], [-2.01, 5.361, 12.764], [-1.602, 3.246, 14.49], [0.004, 5.517, 14.501], [2.654, 4.948, 14.814], [1.06, 2.676, 14.828], [-1.744, 5.098, 16.569], [-0.141, 7.369, 16.575], [-0.693, 2.274, 16.892], [0.909, 4.544, 16.895], [1.311, 2.434, 18.644], [2.914, 4.704, 18.643], [-0.838, 4.134, 18.968], [0.768, 6.408, 18.978]]}, "structure_relaxed_in_r2scan": {"lattice_angstrom": [[3.205, 4.532, 0.0], [-3.205, 4.532, 0.0], [-2.376, -0.526, 36.714]], "species": ["Re", "Re", "Re", "Re", "Re", "Re", "Re", "Re", "B", "P", "B", "P", "P", "B", "P", "B", "P", "B", "B", "P", "B", "P", "P", "B", "B", "P", "B", "P", "B", "P", "B", "P", "B", "P", "B", "P", "B", "P", "B", "P", "B", "P", "B", "P", "B", "P", "B", "P", "B", "P", "B", "P", "B", "P", "B", "P", "B", "P", "B", "P", "P", "B", "P", "B", "Re", "Re", "Re", "Re", "Re", "Re", "Re", "Re", "Re", "Re", "Re", "Re", "Re", "Re", "Re", "Re", "Re", "Re", "Re", "Re"], "cartesian_positions_angstrom": [[-2.758, 4.927, -15.977], [-1.148, 7.173, -15.95], [-0.045, 4.449, -15.665], [1.51, 6.747, -15.671], [1.929, 4.541, -13.849], [0.311, 2.239, -13.828], [-1.817, 4.086, -13.659], [-0.181, 6.36, -13.586], [1.793, 6.356, -12.457], [0.112, 4.115, -12.343], [-1.801, 6.095, -12.188], [-0.14, 8.144, -12.007], [1.648, 5.752, -10.47], [0.054, 4.594, -10.429], [-1.639, 5.585, -10.358], [3.153, 4.505, -10.275], [0.026, 3.418, -8.854], [-1.584, 2.31, -8.838], [1.588, 2.254, -8.803], [-0.022, 7.898, -8.757], [0.012, 4.543, -7.234], [1.613, 5.678, -7.23], [-1.61, 5.65, -7.207], [3.197, 4.523, -7.185], [1.602, 2.262, -5.608], [-0.003, 7.928, -5.596], [-1.6, 2.272, -5.615], [0.006, 3.404, -5.621], [0.0, 0.0, -4.006], [-1.602, 5.665, -4.006], [0.0, 4.532, -4.006], [1.602, 5.665, -4.006], [1.602, 2.266, -2.403], [0.0, 7.931, -2.403], [1.602, 6.798, -2.403], [0.0, 3.399, -2.403], [3.205, 4.532, -0.801], [-1.602, 5.665, -0.801], [0.0, 4.532, -0.801], [1.602, 5.665, -0.801], [1.602, 2.266, 0.801], [0.0, 7.931, 0.801], [-1.602, 2.266, 0.801], [0.0, 3.399, 0.801], [0.0, 0.0, 2.403], [-1.602, 5.665, 2.403], [0.0, 4.532, 2.403], [1.602, 5.665, 2.403], [1.602, 2.266, 4.006], [0.0, 7.931, 4.006], [1.602, 6.798, 4.006], [0.0, 3.399, 4.006], [0.003, 0.018, 5.592], [-1.596, 5.663, 5.568], [-0.009, 4.52, 5.645], [1.591, 5.652, 5.631], [1.619, 2.289, 7.106], [-0.004, 7.949, 7.166], [1.58, 6.778, 7.228], [-0.007, 3.365, 7.301], [-1.543, 5.668, 8.64], [-2.862, 4.315, 8.852], [1.535, 6.119, 9.118], [-0.013, 3.775, 9.333], [1.894, 3.994, 10.387], [0.277, 1.786, 10.417], [-0.285, 5.692, 10.622], [-1.881, 3.466, 10.655], [1.704, 5.884, 12.397], [0.112, 3.622, 12.446], [-0.408, 7.644, 12.729], [-2.021, 5.379, 12.75], [-1.628, 3.277, 14.474], [-0.014, 5.537, 14.486], [2.674, 4.998, 14.838], [1.088, 2.715, 14.84], [-1.715, 5.154, 16.561], [-0.107, 7.423, 16.567], [-0.639, 2.352, 16.902], [0.969, 4.623, 16.914], [1.383, 2.506, 18.64], [2.989, 4.763, 18.641], [-0.732, 4.243, 18.98], [0.881, 6.506, 18.986]]}}, {"contact_face": "(10-10)", "contact_strains_percent": [3.0, -4.5], "area_angstrom2": 72.6, "formula": "B78P78Re72", "electron_barrier_eV": 1.22, "hole_barrier_eV": 0.72, "interface_energy_J_per_m2": 2.23, "k_mesh": [6, 2, 1], "largest_force_eV_per_angstrom": 0.116, "relaxation_settled": true, "thickest_mixed_layer_angstrom": 0.0, "contact_atoms": 72, "contact_atoms_over_3.6_angstrom_from_the_semiconductors": 48, "structure_from_the_learned_potential": {"lattice_angstrom": [[3.205, 4.532, 0.0], [-9.614, 9.064, 0.0], [-1.086, -1.336, 39.422]], "species": ["Re", "Re", "Re", "Re", "Re", "Re", "Re", "Re", "Re", "Re", "Re", "Re", "Re", "Re", "Re", "Re", "Re", "Re", "Re", "Re", "Re", "Re", "Re", "Re", "B", "P", "B", "B", "P", "P", "P", "B", "P", "P", "P", "B", "P", "B", "P", "B", "P", "B", "B", "B", "B", "P", "P", "P", "B", "B", "P", "B", "P", "P", "P", "B", "B", "P", "P", "B", "P", "B", "B", "B", "P", "B", "P", "B", "P", "B", "P", "B", "P", "B", "P", "B", "P", "B", "P", "B", "P", "B", "P", "B", "P", "B", "P", "B", "P", "B", "P", "B", "P", "B", "P", "B", "P", "B", "P", "B", "P", "B", "P", "B", "P", "B", "P", "B", "P", "B", "P", "B", "P", "B", "P", "B", "P", "B", "P", "B", "P", "B", "P", "B", "P", "B", "P", "B", "P", "B", "P", "B", "P", "B", "P", "B", "P", "B", "P", "B", "P", "B", "P", "B", "P", "B", "B", "P", "P", "P", "B", "P", "B", "P", "B", "P", "P", "B", "B", "B", "B", "P", "P", "B", "B", "B", "P", "P", "P", "B", "P", "P", "B", "B", "P", "P", "B", "P", "B", "B", "Re", "Re", "Re", "Re", "Re", "Re", "Re", "Re", "Re", "Re", "Re", "Re", "Re", "Re", "Re", "Re", "Re", "Re", "Re", "Re", "Re", "Re", "Re", "Re", "Re", "Re", "Re", "Re", "Re", "Re", "Re", "Re", "Re", "Re", "Re", "Re", "Re", "Re", "Re", "Re", "Re", "Re", "Re", "Re", "Re", "Re", "Re", "Re"], "cartesian_positions_angstrom": [[0.147, 3.716, -16.752], [-1.456, 1.457, -16.72], [-1.963, 8.312, -16.692], [-3.576, 6.059, -16.672], [-5.723, 10.563, -16.653], [-7.311, 8.296, -16.64], [-0.904, 5.984, -15.968], [-2.521, 3.745, -15.936], [-8.403, 10.537, -15.865], [-4.623, 8.353, -15.845], [-6.212, 6.056, -15.842], [-6.808, 12.789, -15.856], [-2.677, 7.195, -14.353], [-4.323, 4.906, -14.325], [0.934, 4.765, -14.324], [-0.709, 2.585, -14.319], [-4.978, 11.664, -14.239], [-6.621, 9.377, -14.212], [-0.056, 7.02, -13.637], [0.24, 0.342, -13.617], [-1.718, 4.894, -13.586], [-3.725, 9.596, -13.503], [-5.153, 7.244, -13.5], [-7.778, 11.528, -13.241], [-1.546, 1.499, -12.563], [0.041, 3.771, -12.291], [-5.089, 5.513, -12.269], [-1.727, 6.677, -12.137], [-3.46, 4.138, -12.13], [-6.561, 8.237, -12.016], [-3.363, 7.829, -11.974], [-4.585, 11.281, -11.937], [-6.143, 12.387, -11.89], [1.657, 5.627, -10.594], [-7.975, 10.335, -10.55], [0.007, 4.565, -10.456], [-1.587, 5.722, -10.412], [-6.394, 9.196, -10.374], [-4.734, 10.185, -10.374], [-9.519, 9.089, -10.39], [-4.895, 5.518, -10.317], [-3.202, 4.598, -10.279], [-3.268, 8.912, -10.268], [-1.57, 2.261, -8.918], [1.625, 2.329, -8.878], [0.013, 3.417, -8.879], [-6.42, 7.987, -8.812], [-3.174, 3.37, -8.813], [-4.88, 6.794, -8.8], [-4.784, 11.356, -8.79], [-6.371, 12.498, -8.799], [-1.586, 6.8, -8.787], [-3.242, 7.842, -8.723], [1.618, 5.665, -7.27], [-8.003, 10.233, -7.25], [0.011, 4.527, -7.244], [-3.192, 4.522, -7.214], [-4.832, 5.631, -7.213], [-1.587, 5.654, -7.209], [-6.409, 9.094, -7.204], [-4.798, 10.207, -7.198], [0.022, 0.019, -7.207], [-3.225, 9.034, -7.173], [-4.803, 11.34, -5.602], [-6.41, 7.941, -5.611], [-1.596, 6.793, -5.606], [-3.201, 3.396, -5.61], [-4.815, 6.79, -5.61], [-3.209, 7.913, -5.588], [1.609, 2.276, -5.62], [-6.402, 12.475, -5.609], [-1.598, 2.264, -5.635], [0.007, 3.402, -5.625], [-6.409, 9.064, -4.006], [-4.807, 10.197, -4.006], [-3.205, 4.532, -4.006], [-1.602, 5.665, -4.006], [-3.205, 9.064, -4.006], [-4.807, 5.665, -4.006], [0.0, 0.0, -4.006], [-8.012, 10.197, -4.006], [0.0, 4.532, -4.006], [1.602, 5.665, -4.006], [-4.807, 11.33, -2.403], [-6.409, 7.931, -2.403], [-1.602, 6.798, -2.403], [-3.205, 3.399, -2.403], [-4.807, 6.798, -2.403], [-3.205, 7.931, -2.403], [1.602, 2.266, -2.403], [-6.409, 12.463, -2.403], [-1.602, 2.266, -2.403], [0.0, 3.399, -2.403], [-6.409, 9.064, -0.801], [-4.807, 10.197, -0.801], [-3.205, 4.532, -0.801], [-1.602, 5.665, -0.801], [-3.205, 9.064, -0.801], [-4.807, 5.665, -0.801], [0.0, 0.0, -0.801], [-8.012, 10.197, -0.801], [0.0, 4.532, -0.801], [1.602, 5.665, -0.801], [-4.807, 11.33, 0.801], [-6.409, 7.931, 0.801], [-1.602, 6.798, 0.801], [-3.205, 3.399, 0.801], [-4.807, 6.798, 0.801], [-3.205, 7.931, 0.801], [1.602, 2.266, 0.801], [-6.409, 12.463, 0.801], [-1.602, 2.266, 0.801], [0.0, 3.399, 0.801], [-6.409, 9.064, 2.403], [-4.807, 10.197, 2.403], [-3.205, 4.532, 2.403], [-1.602, 5.665, 2.403], [-3.205, 9.064, 2.403], [-4.807, 5.665, 2.403], [0.0, 0.0, 2.403], [-8.012, 10.197, 2.403], [0.0, 4.532, 2.403], [1.602, 5.665, 2.403], [-4.807, 11.33, 4.006], [-6.409, 7.931, 4.006], [-1.602, 6.798, 4.006], [-3.205, 3.399, 4.006], [-4.807, 6.798, 4.006], [-3.205, 7.931, 4.006], [1.602, 2.266, 4.006], [-6.409, 12.463, 4.006], [-1.602, 2.266, 4.006], [0.0, 3.399, 4.006], [-6.417, 9.064, 5.619], [-4.811, 10.2, 5.625], [-3.198, 4.531, 5.613], [-1.598, 5.663, 5.598], [-3.203, 9.075, 5.59], [-4.804, 5.668, 5.596], [-0.009, -0.012, 5.621], [-8.025, 10.187, 5.591], [-0.001, 4.528, 5.628], [1.602, 5.667, 5.638], [-4.806, 6.819, 7.174], [-3.202, 7.945, 7.177], [1.577, 2.237, 7.18], [-1.603, 6.802, 7.182], [-6.432, 12.425, 7.227], [-3.205, 3.397, 7.23], [-6.416, 7.937, 7.238], [-4.812, 11.326, 7.247], [0.003, 3.396, 7.254], [-1.595, 2.255, 7.273], [-8.06, 10.138, 8.74], [-3.192, 9.107, 8.746], [-1.595, 5.654, 8.76], [-4.823, 5.71, 8.77], [-3.214, 4.576, 8.82], [-6.439, 9.086, 8.848], [-0.002, 4.562, 8.858], [-6.422, 13.518, 8.854], [-4.81, 10.193, 8.87], [1.641, 5.637, 8.922], [-4.853, 6.971, 10.231], [1.522, 2.205, 10.237], [-1.579, 6.794, 10.276], [-3.162, 7.954, 10.287], [-3.169, 3.347, 10.366], [-6.444, 12.27, 10.458], [-1.563, 2.272, 10.5], [-6.47, 8.064, 10.542], [0.074, 3.474, 10.564], [-4.74, 11.234, 10.584], [-4.54, 10.004, 11.906], [-8.448, 10.355, 11.906], [-4.798, 6.305, 11.957], [-3.218, 8.837, 11.964], [-1.317, 5.868, 11.982], [2.599, 3.71, 12.215], [-2.946, 3.618, 12.255], [-1.005, 2.386, 12.742], [0.648, 4.622, 12.765], [-6.734, 9.148, 12.95], [-5.292, 11.57, 13.113], [-3.034, 6.951, 13.334], [-4.621, 4.556, 13.338], [-7.852, 11.512, 13.851], [-4.134, 9.26, 13.908], [-1.973, 4.579, 13.903], [0.089, 0.289, 13.887], [-0.334, 6.816, 13.918], [-5.743, 6.986, 14.006], [-0.085, 3.569, 15.371], [-7.633, 8.13, 15.419], [-6.002, 10.381, 15.434], [1.494, 5.827, 15.455], [-3.862, 5.808, 15.568], [-2.273, 8.076, 15.619], [-7.043, 12.642, 16.276], [-3.351, 10.382, 16.324], [-4.941, 8.111, 16.321], [-2.802, 3.528, 16.32], [-8.645, 10.391, 16.302], [-1.204, 5.784, 16.328], [-3.074, 6.955, 17.952], [-4.675, 4.689, 17.943], [-5.211, 11.491, 17.889], [0.682, 4.672, 17.851], [-6.804, 9.22, 17.895], [-0.93, 2.416, 17.857], [-0.397, 6.928, 18.713], [-2.003, 4.667, 18.721], [-5.733, 6.97, 18.757], [-9.47, 9.222, 18.706], [-4.132, 9.24, 18.751], [-7.863, 11.484, 18.714], [-2.259, 8.099, 20.324], [-3.868, 5.834, 20.327], [-7.613, 8.079, 20.32], [1.468, 5.794, 20.277], [-6.012, 10.35, 20.32], [-0.129, 3.532, 20.275], [-2.81, 3.54, 21.098], [-1.198, 5.805, 21.107], [-4.926, 8.108, 21.168], [-8.672, 10.333, 21.122], [-3.324, 10.372, 21.165], [-7.064, 12.605, 21.147]]}, "structure_relaxed_in_r2scan": {"lattice_angstrom": [[3.205, 4.532, 0.0], [-9.614, 9.064, 0.0], [-1.073, -1.548, 39.58]], "species": ["Re", "Re", "Re", "Re", "Re", "Re", "Re", "Re", "Re", "Re", "Re", "Re", "Re", "Re", "Re", "Re", "Re", "Re", "Re", "Re", "Re", "Re", "Re", "Re", "B", "P", "B", "B", "P", "P", "P", "B", "P", "P", "P", "B", "P", "B", "P", "B", "P", "B", "B", "B", "B", "P", "P", "P", "B", "B", "P", "B", "P", "P", "P", "B", "B", "P", "P", "B", "P", "B", "B", "B", "P", "B", "P", "B", "P", "B", "P", "B", "P", "B", "P", "B", "P", "B", "P", "B", "P", "B", "P", "B", "P", "B", "P", "B", "P", "B", "P", "B", "P", "B", "P", "B", "P", "B", "P", "B", "P", "B", "P", "B", "P", "B", "P", "B", "P", "B", "P", "B", "P", "B", "P", "B", "P", "B", "P", "B", "P", "B", "P", "B", "P", "B", "P", "B", "P", "B", "P", "B", "P", "B", "P", "B", "P", "B", "P", "B", "P", "B", "P", "B", "P", "B", "B", "P", "P", "P", "B", "P", "B", "P", "B", "P", "P", "B", "B", "B", "B", "P", "P", "B", "B", "B", "P", "P", "P", "B", "P", "P", "B", "B", "P", "P", "B", "P", "B", "B", "Re", "Re", "Re", "Re", "Re", "Re", "Re", "Re", "Re", "Re", "Re", "Re", "Re", "Re", "Re", "Re", "Re", "Re", "Re", "Re", "Re", "Re", "Re", "Re", "Re", "Re", "Re", "Re", "Re", "Re", "Re", "Re", "Re", "Re", "Re", "Re", "Re", "Re", "Re", "Re", "Re", "Re", "Re", "Re", "Re", "Re", "Re", "Re"], "cartesian_positions_angstrom": [[0.125, 3.707, -16.83], [-1.464, 1.42, -16.824], [-1.934, 8.365, -16.761], [-3.512, 6.094, -16.748], [-5.694, 10.575, -16.74], [-7.338, 8.35, -16.763], [-0.864, 6.004, -16.022], [-2.477, 3.76, -15.998], [-8.285, 10.587, -15.878], [-4.554, 8.389, -15.873], [-6.139, 6.135, -15.897], [-6.732, 12.842, -15.845], [-2.669, 7.231, -14.403], [-4.307, 4.96, -14.403], [0.953, 4.805, -14.386], [-0.684, 2.569, -14.356], [-4.958, 11.635, -14.348], [-6.542, 9.396, -14.31], [-0.001, 7.072, -13.666], [0.356, 0.379, -13.599], [-1.67, 4.902, -13.639], [-3.687, 9.621, -13.581], [-5.17, 7.282, -13.494], [-7.727, 11.638, -13.342], [-1.528, 1.522, -12.558], [0.047, 3.772, -12.323], [-5.056, 5.5, -12.301], [-1.745, 6.643, -12.195], [-3.412, 4.209, -12.151], [-6.657, 8.327, -12.051], [-3.367, 7.897, -11.995], [-4.564, 11.256, -11.981], [-6.131, 12.392, -11.857], [1.659, 5.612, -10.602], [-8.001, 10.325, -10.478], [-0.004, 4.561, -10.468], [-1.601, 5.732, -10.422], [-6.414, 9.199, -10.375], [-4.737, 10.193, -10.375], [-9.534, 9.068, -10.34], [-4.898, 5.533, -10.332], [-3.2, 4.608, -10.279], [-3.266, 8.921, -10.262], [-1.582, 2.248, -8.913], [1.607, 2.32, -8.829], [-0.003, 3.413, -8.873], [-6.42, 7.981, -8.819], [-3.176, 3.375, -8.812], [-4.877, 6.79, -8.808], [-4.783, 11.346, -8.79], [-6.381, 12.475, -8.765], [-1.585, 6.8, -8.797], [-3.241, 7.846, -8.72], [1.613, 5.662, -7.258], [-8.017, 10.221, -7.224], [0.002, 4.528, -7.243], [-3.192, 4.53, -7.221], [-4.834, 5.636, -7.215], [-1.585, 5.662, -7.21], [-6.415, 9.088, -7.209], [-4.8, 10.203, -7.196], [0.009, 0.005, -7.187], [-3.226, 9.034, -7.172], [-4.811, 11.335, -5.601], [-6.414, 7.937, -5.611], [-1.594, 6.797, -5.606], [-3.197, 3.407, -5.615], [-4.815, 6.79, -5.611], [-3.208, 7.917, -5.588], [1.601, 2.269, -5.611], [-6.412, 12.469, -5.596], [-1.598, 2.268, -5.631], [0.007, 3.407, -5.624], [-6.409, 9.064, -4.006], [-4.807, 10.197, -4.006], [-3.205, 4.532, -4.006], [-1.602, 5.665, -4.006], [-3.205, 9.064, -4.006], [-4.807, 5.665, -4.006], [0.0, 0.0, -4.006], [-8.012, 10.197, -4.006], [0.0, 4.532, -4.006], [1.602, 5.665, -4.006], [-4.807, 11.33, -2.403], [-6.409, 7.931, -2.403], [-1.602, 6.798, -2.403], [-3.205, 3.399, -2.403], [-4.807, 6.798, -2.403], [-3.205, 7.931, -2.403], [1.602, 2.266, -2.403], [-6.409, 12.463, -2.403], [-1.602, 2.266, -2.403], [0.0, 3.399, -2.403], [-6.409, 9.064, -0.801], [-4.807, 10.197, -0.801], [-3.205, 4.532, -0.801], [-1.602, 5.665, -0.801], [-3.205, 9.064, -0.801], [-4.807, 5.665, -0.801], [0.0, 0.0, -0.801], [-8.012, 10.197, -0.801], [0.0, 4.532, -0.801], [1.602, 5.665, -0.801], [-4.807, 11.33, 0.801], [-6.409, 7.931, 0.801], [-1.602, 6.798, 0.801], [-3.205, 3.399, 0.801], [-4.807, 6.798, 0.801], [-3.205, 7.931, 0.801], [1.602, 2.266, 0.801], [-6.409, 12.463, 0.801], [-1.602, 2.266, 0.801], [0.0, 3.399, 0.801], [-6.409, 9.064, 2.403], [-4.807, 10.197, 2.403], [-3.205, 4.532, 2.403], [-1.602, 5.665, 2.403], [-3.205, 9.064, 2.403], [-4.807, 5.665, 2.403], [0.0, 0.0, 2.403], [-8.012, 10.197, 2.403], [0.0, 4.532, 2.403], [1.602, 5.665, 2.403], [-4.807, 11.33, 4.006], [-6.409, 7.931, 4.006], [-1.602, 6.798, 4.006], [-3.205, 3.399, 4.006], [-4.807, 6.798, 4.006], [-3.205, 7.931, 4.006], [1.602, 2.266, 4.006], [-6.409, 12.463, 4.006], [-1.602, 2.266, 4.006], [0.0, 3.399, 4.006], [-6.411, 9.063, 5.616], [-4.804, 10.2, 5.623], [-3.197, 4.535, 5.609], [-1.596, 5.671, 5.601], [-3.199, 9.074, 5.593], [-4.801, 5.675, 5.598], [-0.004, -0.01, 5.615], [-8.017, 10.191, 5.591], [0.002, 4.534, 5.62], [1.608, 5.669, 5.63], [-4.795, 6.822, 7.179], [-3.192, 7.954, 7.183], [1.584, 2.244, 7.178], [-1.594, 6.814, 7.185], [-6.421, 12.431, 7.217], [-3.192, 3.405, 7.224], [-6.407, 7.938, 7.231], [-4.805, 11.327, 7.247], [0.004, 3.398, 7.233], [-1.589, 2.254, 7.262], [-8.045, 10.138, 8.73], [-3.175, 9.116, 8.757], [-1.591, 5.669, 8.761], [-4.801, 5.722, 8.773], [-3.201, 4.575, 8.817], [-6.429, 9.082, 8.837], [-0.007, 4.555, 8.838], [-6.41, 13.521, 8.837], [-4.799, 10.193, 8.868], [1.644, 5.625, 8.891], [-4.843, 6.989, 10.235], [1.54, 2.214, 10.23], [-1.574, 6.82, 10.286], [-3.156, 7.979, 10.309], [-3.151, 3.354, 10.362], [-6.435, 12.29, 10.434], [-1.576, 2.232, 10.483], [-6.469, 8.055, 10.52], [0.087, 3.453, 10.509], [-4.741, 11.233, 10.583], [-4.618, 9.938, 11.918], [-8.377, 10.402, 11.922], [-4.772, 6.354, 11.986], [-3.176, 8.875, 12.009], [-1.306, 5.863, 11.983], [2.629, 3.781, 12.194], [-2.833, 3.654, 12.246], [-0.94, 2.425, 12.697], [0.686, 4.676, 12.685], [-6.598, 9.162, 12.855], [-5.269, 11.613, 13.082], [-2.993, 6.983, 13.347], [-4.547, 4.606, 13.375], [-7.761, 11.548, 13.866], [-4.022, 9.324, 13.97], [-1.917, 4.618, 13.96], [0.169, 0.338, 13.908], [-0.308, 6.875, 13.898], [-5.657, 7.098, 14.054], [-0.068, 3.508, 15.331], [-7.608, 8.12, 15.406], [-5.975, 10.384, 15.433], [1.48, 5.766, 15.366], [-3.833, 5.844, 15.594], [-2.236, 8.11, 15.694], [-6.915, 12.679, 16.32], [-3.261, 10.438, 16.414], [-4.845, 8.159, 16.378], [-2.756, 3.502, 16.326], [-8.531, 10.433, 16.361], [-1.134, 5.788, 16.334], [-3.032, 6.935, 18.015], [-4.606, 4.664, 18.005], [-5.218, 11.392, 17.88], [0.68, 4.463, 17.78], [-6.802, 9.132, 17.887], [-0.974, 2.283, 17.809], [-0.345, 6.84, 18.751], [-1.92, 4.569, 18.738], [-5.633, 6.996, 18.858], [-9.338, 9.209, 18.795], [-4.02, 9.25, 18.868], [-7.726, 11.491, 18.853], [-2.181, 7.987, 20.399], [-3.783, 5.727, 20.404], [-7.601, 7.961, 20.376], [1.437, 5.591, 20.233], [-5.997, 10.21, 20.38], [-0.154, 3.294, 20.288], [-2.736, 3.382, 21.17], [-1.122, 5.624, 21.182], [-4.843, 7.999, 21.281], [-8.536, 10.236, 21.25], [-3.223, 10.243, 21.269], [-6.983, 12.585, 21.286]]}}], "run_times": ["structure search with the learned potential PET-MAD, 4 runs (84 to 228 atoms): 431 to 1,737 s each on 16 vCPUs (AMD EPYC).", "r²SCAN relaxation in our DFT code, 2 runs (84 to 228 atoms): 249 to 594 s each on 16 vCPUs (AMD EPYC, Intel Xeon).", "r²SCAN single point in our DFT code (84 atoms): 195 s on 16 vCPUs (AMD EPYC).", "r²SCAN single point in our DFT code (228 atoms): 281 s on 16 vCPUs (AMD EPYC)."]}